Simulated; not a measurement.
{"formula": "La3TiSb5", "space_group": "P6_3/mcm", "property": "electron–phonon coupling and superconductivity", "method": {"name": "An attempt at harmonic phonons and their coupling to the electrons by linear response in PBEsol, with spin–orbit coupling, and then at the isotropic Eliashberg equations, with an assumed μ* of 0.13, the conventional value (arXiv:cond-mat/9604124), which we take at the phonons' root mean square energy", "program": "dft"}, "notes": ["The second relaxation and the linear response have no dispersion forces.", "The second relaxation has no spin–orbit coupling.", "It's in PBEsol since we don't run r²SCAN's linear response with spin–orbit coupling."], "caution": "Some of these results are doubtful; see the notes after them.", "values": {"electron_phonon_coupling_lambda": null, "superconducting_temperature_K": null}, "structure": {"cell": {"a": 9.566, "c": 6.278}, "sites": [["La", "6g", 0.3819, 0, 0.25], ["Ti", "2b", 0, 0, 0], ["Sb", "4d", "1/3", "2/3", 0], ["Sb", "6g", 0.7518, 0, 0.25]], "relaxed_in": "r²SCAN+rVV10", "starting_structure": "a calculated one from the Materials Project"}, "ground_state": {"method": "r²SCAN+rVV10", "program": "dft", "energy_above_hull_meV_per_atom": 0, "magnetic_order": "none"}, "notes_on_the_results": {"notes": ["No value is given. Its Fermi surface has features that are too fine for the mesh. No larger mesh was tried, by our limits on a calculation's memory and time.", "The run's numbers follow all the same. They may be far off.", "The DFT code relaxed the crystal again in PBEsol, where its volume is 3.6% smaller. Linear response gave its harmonic phonons and their coupling to the electrons, with spin–orbit coupling, on a mesh that stands for a supercell 12 Å wide. The electrons' smearing of 0.4 eV, with which the phonons were calculated, can hide a weak charge-density wave. For the sums over the Fermi surface, the phonons and their coupling were interpolated onto a much denser mesh.", "Coupling: λ = 0.30, with 0.37 states per eV per atom at PBEsol's Fermi level. The density of states is averaged over much less than 0.1 eV, and a mean over that range differs from it. The phonons that couple have a logarithmic mean of 13.4 meV and a root mean square of 16.0 meV, so λ⟨ω²⟩ = 77 meV². That product goes inversely as the mass of the atoms that move, so it weighs light atoms most, and compares the strength of scattering only between crystals of like masses. The highest phonon is 27.5 meV.", "Phonons under 13.6 meV give half of λ. By wavevector, the 32% of the zone that couples most strongly gives half. The three lowest of the 54 branches give 9%. By the atoms that move, La gives 0.09, Ti gives 0.06 and Sb gives 0.15.", "Transition: the isotropic Eliashberg equations give none down to 0.1 K with an assumed repulsion of μ* = 0.13, or even 0.10.", "The coupling makes the electrons 1 + λ = 1.30 times as heavy, and with that their heat capacity over the temperature is γ = 10.22 mJ/(mol K²) per formula unit. The bands alone give a plasma energy of E = 2.7 eV and a Fermi speed of v = 0.46 × 10⁶ m/s, in the mean over directions. With no isotropic transition, no gap, penetration depth or coherence length is given.", "With an eighth of the points on the mesh for the Fermi surface, λ comes out within 1%. The density of states on the mesh for the Fermi surface is 12% above the converged one, so λ is probably about as much too high. The figure that is given for the states at the Fermi level is the converged one, and not the mesh's. The phonons' own mesh wasn't refined."], "on_the_method": {"known_error": "In our tests on 11 heavy superconductors it gave 0.4 to 3.4 times the measured transition temperatures, and typically 0.8 times. Those runs had passed the checks that this one failed."}}, "run_times": {"this_property": ["PBEsol single point, 2 runs (18 atoms): 15 s (36 k-points) and 40 s (216 k-points) on 4 vCPUs (Intel Xeon).", "PBEsol relaxation (18 atoms, 96 k-points, 6 steps): 11 s on 16 vCPUs (AMD EPYC).", "PBEsol+SOC DFPT electron–phonon coupling with its ground state, Boltzmann resistivity and Eliashberg equations (18 atoms, 6×6×6 k-mesh, 2×2×2 q-mesh, 14×14×14 fine k- and q-mesh): 2.7 h on 60 vCPUs (Intel Xeon).", "Together these used 162 vCPU-hours."]}}